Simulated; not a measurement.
{"formula": "C14H12N2O6Zn", "space_group": "C2/c", "property": "spin–orbit splittings at the band edges", "method": {"name": "r²SCAN with spin–orbit coupling", "program": "dft", "known_error": "In our tests on 11 semiconductors with no atom heavier than tellurium, r²SCAN's split-off energies were typically 5% under the measured ones (in Carrier and Wei, arXiv:cond-mat/0403409), while its gaps are usually too narrow, and its spin splittings have had only one test against measurement (Sakano et al., arXiv:1205.3005)."}, "notes": ["The bands, and so the gap, were made self-consistent with spin–orbit coupling, with no atom moved.", "The crystal has an inversion, which with time reversal keeps every level twofold, so no band's spins are split.", "Coordinates of k are in the reciprocal axes of the conventional cell.", "The remaining notes are on the crystal's structure and ground state.", "The gap in r²SCAN+rVV10 is typically 20 to 30% too narrow, by our tests."], "values": {"r²SCAN_gap_without_the_coupling_eV": 2.0, "r²SCAN_gap_with_the_coupling_eV": 2.0, "valence_top_at": "Γ", "conduction_bottom_at": "near k = (0.42, 0.5, 0.17)", "valence_spin_splitting_meV": 0, "valence_spin_splitting_coefficient_α_eV_Å": 0, "conduction_spin_splitting_meV": 0, "conduction_spin_splitting_coefficient_α_eV_Å": 0}, "structure": {"cell": {"a": 21.91, "b": 4.849, "c": 12.077, "beta": 91.23}, "sites": [["N", "8f", 0.2503, 0.1966, 0.4526], ["H", "8f", 0.0374, 0.2604, 0.4328], ["H", "8f", 0.0511, 0.1012, 0.3182], ["H", "8f", 0.0839, 0.1591, 0.944], ["H", "8f", 0.1606, 0.0803, 0.2722], ["H", "8f", 0.161, 0.5091, 0.8993], ["H", "8f", 0.2366, 0.4393, 0.2291], ["Zn", "4e", 0, 0.5481, 0.25], ["C", "8f", 0.0722, 0.1223, 0.6373], ["C", "8f", 0.118, 0.0917, 0.11], ["C", "8f", 0.1185, 0.2142, 0.0051], ["C", "8f", 0.1607, 0.1741, 0.1908], ["C", "8f", 0.1612, 0.4134, 0.9802], ["C", "8f", 0.2034, 0.3742, 0.1667], ["C", "8f", 0.2041, 0.4949, 0.0616], ["O", "8f", 0.0372, 0.2751, 0.3506], ["O", "8f", 0.0384, 0.2353, 0.5665], ["O", "8f", 0.0682, 0.186, 0.7407]], "relaxed_in": "r²SCAN+rVV10", "starting_structure": "a measured one from the Crystallography Open Database"}, "ground_state": {"method": "r²SCAN+rVV10", "program": "dft", "energy_above_hull_meV_per_atom": 207, "magnetic_order": "none"}, "notes_on_the_results": {"notes": ["Without the coupling, neither edge is a threefold level that lies clear of the other bands, so no split-off energy is given."]}, "run_times": {"this_property": ["r²SCAN single point, 2 runs (70 atoms): 9 s (25 k-points) and 16 s (81 k-points) on 16 vCPUs (AMD EPYC).", "r²SCAN single point with band energies, 2 runs (70 atoms, 25 k-points): 14 s (bands at 20 k-points) and 18 s (bands at 30 k-points) on 16 vCPUs (AMD EPYC).", "r²SCAN+SOC single point with band energies (70 atoms, 25 k-points, with a search for the band edges over many further k-points): 27 s on 16 vCPUs (AMD EPYC).", "Together these used 22 vCPU-minutes."]}}